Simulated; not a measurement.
{"formula": "La6Ni4RuAl3Sn", "space_group": "P-6m2", "property": "Bader charges", "method": {"name": "r²SCAN, with Bader's analysis of the density", "program": "our DFT code", "known_error": "In our tests on over 100 crystals, our DFT code's and VASP's mean charges of an element differed by 0.01 e in the median, and by about 0.3 e at most, in perchlorates, where our DFT code's match a calculation with all the electrons."}, "notes": ["Sites are numbered by element in the order of the structure's list, and are given only where an element's atoms differ by 0.05 e or more.", "A Bader charge is not an oxidation state: in a salt it's usually smaller, and in an alloy it also counts how the atoms share the space.", "Our own script averages the atoms' charges, and gives any maximum of the density on a bond between two like atoms of a non-metal or metalloid to those atoms.", "Electrons between the atoms, as in an electride, count as an atom's unless the density has a maximum there.", "The values leave out spin–orbit coupling."], "structure": {"cell": {"a": 9.596, "c": 4.275}, "sites": [["La", "3j", 0.8268, 0.1732, 0], ["La", "3k", 0.4591, 0.5409, 0.5], ["Ni", "1a", 0, 0, 0], ["Ni", "3j", 0.1759, 0.8241, 0], ["Ru", "1c", "1/3", "2/3", 0], ["Al", "3k", 0.0947, 0.9053, 0.5], ["Sn", "1f", "2/3", "1/3", 0.5]], "relaxed_in": "r²SCAN", "starting_structure": "a calculated one from the Materials Project"}, "values": {"mean_charges_e": {"La": 1.2, "Ni": -1.29, "Ru": -1.25, "Al": 0.33, "Sn": -1.81}, "charges_of_unlike_sites_e": {"La1": 1.18, "La2": 1.23}, "mean_basin_volumes_Å3": {"La": 24.4, "Ni": 20.0, "Ru": 23.2, "Al": 16.3, "Sn": 42.0}}, "ground_state": {"method": "r²SCAN", "program": "our DFT code", "energy_above_hull_meV_per_atom": 36, "magnetic_order": "none"}, "run_times": {"this_property": ["Our DFT code, r²SCAN single point with Bader charges (15 atoms, 324 k-points): 91 s on 4 vCPUs (AMD EPYC)."]}}